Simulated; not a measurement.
{"formula": "K2SnCl2F4", "space_group": "I4/mmm", "property": "spin–orbit splittings at the band edges", "method": {"name": "r²SCAN with spin–orbit coupling", "program": "dft", "known_error": "In our tests on 11 semiconductors with no atom heavier than tellurium, r²SCAN's split-off energies were typically 5% under the measured ones (in Carrier and Wei, arXiv:cond-mat/0403409), while its gaps are usually too narrow, and its spin splittings have had only one test against measurement (Sakano et al., arXiv:1205.3005)."}, "notes": ["The bands, and so the gap, were made self-consistent with spin–orbit coupling, with no atom moved.", "The crystal has an inversion, which with time reversal keeps every level twofold, so no band's spins are split.", "Coordinates of k are in the reciprocal axes of the conventional cell.", "The remaining notes are on the crystal's structure and ground state.", "The gap of a halide in r²SCAN is typically 25 to 35% too narrow, by our tests."], "values": {"r²SCAN_gap_without_the_coupling_eV": 5.2, "r²SCAN_gap_with_the_coupling_eV": 5.17, "valence_top_at": "zone-boundary point k = (0, 0, 1)", "conduction_bottom_at": "Γ", "valence_spin_splitting_meV": 0, "valence_spin_splitting_coefficient_α_eV_Å": 0, "conduction_spin_splitting_meV": 0, "conduction_spin_splitting_coefficient_α_eV_Å": 0}, "structure": {"cell": {"a": 6.935, "c": 8.701}, "sites": [["K", "4d", 0, 0.5, 0.25], ["Sn", "2a", 0, 0, 0], ["Cl", "4e", 0, 0, 0.2789], ["F", "8i", 0.2852, 0, 0]], "relaxed_in": "r²SCAN", "starting_structure": "a calculated one, made by putting other elements into a structure from the Materials Project or the Crystallography Open Database and relaxing it with the learned potential PET-OMat"}, "ground_state": {"method": "r²SCAN", "program": "dft", "energy_above_hull_meV_per_atom": 0, "magnetic_order": "none"}, "notes_on_the_results": {"notes": ["Without the coupling, neither edge is a threefold level that lies clear of the other bands, so no split-off energy is given."]}, "run_times": {"this_property": ["r²SCAN+SOC single point with band energies (9 atoms, 75 k-points, with a search for the band edges over many further k-points): 8 s on 16 vCPUs (AMD EPYC)."]}}